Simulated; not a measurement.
{"formula": "RbCaYBr6", "space_group": "P-31c", "property": "orbital make-up of the electronic states", "method": {"name": "r²SCAN+rVV10, with Löwdin's projections of the states", "program": "our DFT code", "known_error": "In our tests on 61 crystals, our DFT code and VASP agreed within 0.05 eV on a centre and 1 point on a share nine times in ten, but another choice of orbitals often changes a share by 10 to 60% of itself, and typically moves a centre by 0.1 eV, or by 0.3 for an early metal's d and 0.7 for a metal's p."}, "notes": ["Our DFT code projects the states on free atoms' orbitals, made orthogonal by Löwdin's method, and our own script averages over energy, so counts and shares are approximate.", "A shell's centre is the mean energy of the middle 80% of its filled states, over all its element's atoms, and its marks are the means around their 10% and 90% points. Its count includes its share of the bonds, so a formally empty shell has one too.", "Energies are from the valence-band top, and states are counted down to −17 eV. A shell may have gaps between its marks, so its centre is a mean and needn't be a level. Weight in a distant band can pull a mark far out, and the centre too.", "The shares of the highest filled and the lowest empty state are means over any states that are degenerate with them. Those within 0.3 eV can differ, since a flatter band nearby can outweigh that state.", "The rest of the states lies in shells that aren't named, such as most elements' outer s, or in no orbital, as between the atoms. Most metals' empty p shells aren't projected on, so their neighbours' counts and shares take in part of that weight.", "The empty d shell of Ca is projected on for the shares, and not for the counts.", "The d shells of Ca and Y are wide enough to take in part of the neighbours' states, so their weight in the filled states can be too high.", "These states are calculated without spin–orbit coupling, which would split Br 4p and Rb 4p.", "The remaining notes are on the crystal's structure and ground state.", "The gap of a halide in r²SCAN+rVV10 is typically 25 to 35% too narrow, by our tests."], "structure": {"cell": {"a": 7.393, "c": 14.17}, "sites": [["Rb", "2b", 0, 0, 0], ["Ca", "2c", "1/3", "2/3", 0.25], ["Y", "2d", "2/3", "1/3", 0.25], ["Br", "12i", 0.0087, 0.3803, 0.6347]], "relaxed_in": "r²SCAN+rVV10", "starting_structure": "a calculated one from the Alexandria database"}, "values": {"filled_shells": {"Rb 4p": {"electrons_per_atom": 6.0, "centre_eV": -8.69, "lower_mark_eV": -8.7, "upper_mark_eV": -8.7}, "Y 4d": {"electrons_per_atom": 1.7, "centre_eV": null, "lower_mark_eV": null, "upper_mark_eV": -0.8}, "Br 4p": {"electrons_per_atom": 5.6, "centre_eV": -0.94, "lower_mark_eV": -1.8, "upper_mark_eV": -0.2}}, "shares_within_0.3_eV_of_the_valence_band_top_percent": {"Br 4p": 98, "Ca 3d": 1, "Y 4d": 1, "the rest": 1}, "shares_within_0.3_eV_of_the_conduction_band_bottom_percent": {"Y 4d": 79, "Br 4p": 10, "Ca 3d": 4, "the rest": 7}, "shares_of_the_highest_filled_state_percent": {"Br 4p": 99}, "shares_of_the_lowest_empty_state_percent": {"Y 4d": 73, "Ca 3d": 9, "Br 4p": 8, "the rest": 10}}, "ground_state": {"method": "r²SCAN+rVV10", "program": "our DFT code", "energy_above_hull_meV_per_atom": 14, "magnetic_order": "none"}, "notes_on_the_results": {"notes": ["Part of Y 4d lies far down, among the s bands, which pull its lower mark down to −12.5 eV, and can pull its centre too, which comes out at −2.48 eV, so neither is given as a value.", "The highest energy at which Rb 4p holds most of the states is −8.67 eV, and the next band begins 6.40 eV above that."]}, "run_times": {"this_property": ["Our DFT code, r²SCAN+rVV10 single point with density of states, 2 runs (18 atoms, 48 k-points, 324-point k-mesh for the density of states): 30 to 47 s each on 16 vCPUs (Intel Xeon).", "Of these, the runs added for the analysis of the shells (methods run: r²SCAN+rVV10) used 8.0 vCPU-minutes.", "Of these, the runs added for the analysis of the band edges (methods run: r²SCAN+rVV10) used 13 vCPU-minutes.", "A calculation may also rest on runs that weren't added for it."]}}